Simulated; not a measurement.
{"material": "amorphous SiO₂/largely crystalline HfO₂ with an oxide layer of 50% Al and 50% W", "family": "dipole layers between amorphous silica and largely crystalline hafnia", "design": {"dopant": "Al", "codopant": "W", "share": 50}, "added_cations_1e14_per_cm2": {"Al": 3.63, "W": 3.63}, "method": "Learned potentials made this structure. NEP89 quenched the two films, and PET-MAD relaxed them, and then, with every mass set to 25 u, melted the middle of the stack at 5000 K, held it at 3200 K for 4.5 ps, cooled it to 1400 K in 9 ps and then to 100 K, and relaxed it. r²SCAN at 500 eV (PAW, Γ point, dipole correction) then relaxed it for up to 12 steps, towards 0.12 eV/Å. Atoms tagged 0 stayed where the potentials put them, and those tagged 2 moved as one body. The undoped stacks' and crystalline oxides' values were calculated beforehand in the DFT code, with the same PAW files. A threshold shift is the vacuum step of a blank, which is the same stack with a layer of HfO₂, less this stack's.", "check_against_measurements": "This method missed its check: for six elements, differences between mean shifts were 0.32 V off, where 0.25 was allowed and predicting no change gives 0.44. That supports a large change's direction, and not its size. The other quantities are unchecked. Measured with Al alone, in other stacks: +40 mV for each 10¹⁴/cm² (Suarez-Segovia et al., IEEE Electron Device Letters), and +0.12 V for 0.56 nm of its oxide (Zheng et al., IEEE Transactions on Electron Devices, 2022). No measured shift was compared for W.", "limits": "There is no silicon channel, gate metal or fixed charge, and the layer was put at the interface by hand. The potentials have no explicit long-range electrostatics. PET-MAD's energies favour large dipoles more than r²SCAN's do, so it probably exaggerates differences between layers. The slab's free faces can set its gap. The melt's height is fixed by an assumed volume for each oxide, which the added thickness mostly repeats.", "note": "This is one small glass. Its step scatters from glass to glass by 0.6 to 1.2 V, depending on the layer, so only the mean of many is a prediction. A state's shares are as the DFT code divides it among the atoms, and another division would give other shares.", "zero_of_the_shifts": "The blank only adds HfO₂ to HfO₂, which should shift nothing, yet its vacuum step lies 0.26 ± 0.05 V from that of the stack with no layer, for an unknown cause. So the zero of these shifts is unsure by about that much, and those from the blank were mostly more negative than the measured ones.", "threshold_shift_of_all_cells_V": {"mean": 0.095, "standard_error": 0.073, "cells": 124, "mean_from_the_stack_with_no_layer": 0.362}, "r2SCAN": {"vacuum_step_hafnia_less_silica_eV": -2.302, "slab_gap_eV": 2.787, "highest_filled_state_shares": {"Si": 0.01, "O": 0.95, "Hf": 0.03, "Al": 0.01, "W": 0.0}, "lowest_empty_state_shares": {"Si": 0.0, "O": 0.38, "Hf": 0.07, "Al": 0.01, "W": 0.55}, "threshold_shift_V": 0.697, "largest_force_left_eV_per_angstrom": 0.11, "dopants": {"Al": {"effective_coordination_number": 4.41, "oxygen_bond_angstrom": 1.817, "share_of_its_oxygens_on_Si": 0.11, "share_of_its_oxygens_on_Hf": 0.61}, "W": {"effective_coordination_number": 4.55, "oxygen_bond_angstrom": 1.823, "share_of_its_oxygens_on_Si": 0.06, "share_of_its_oxygens_on_Hf": 0.56}}, "Si_O_Si_bridges": 45, "oxygens_on_one_Si": 6, "O_O_bonds": 0}, "structure_from_the_learned_potentials": {"cell_angstrom": [10.5, 10.5, 30.0], "elements": "Si Si O O Si O O Si O Si Si Si O O O O Si Si O O O O Si O O O O O Si O Si O O O O O Si O Si O Si O O O O O O O O O Si O Si Si Si Si O Si O O O O O Si Si O O O O O O Si O Hf O Hf O O O O O O O O O Hf O Hf Hf O O O O O O Hf Hf O Hf Hf O O O O O O Hf Hf O Hf Hf Hf O O Hf O Hf O O Hf O Hf O O Hf Hf O Hf O O O O O O Hf O O O O Hf O Hf O O Al Al O O O W O O O O W W O O O Al O O O O W O O O Al O", "tags": "01100001000110100010110101011010010101101011100000010111000111101101010122212111112121121221121211112112222111212221222222221211222111221122111111111111111111111111111111", "positions_angstrom": [[4.136, 7.156, 6.504], [5.735, 7.718, 12.958], [3.889, 0.471, 14.385], [8.192, 3.64, 8.822], [0.783, 10.255, 6.156], [3.46, 0.611, 9.188], [5.888, 6.121, 8.723], [2.699, 6.533, 10.744], [10.328, 5.417, 8.101], [1.398, 2.364, 6.65], [1.23, 7.497, 6.075], [4.265, 5.103, 14.048], [8.076, 10.093, 12.099], [1.045, 3.868, 6.226], [3.311, 2.643, 10.668], [9.166, 0.664, 9.021], [3.33, 0.616, 7.581], [4.938, 7.411, 9.12], [5.151, 3.743, 13.904], [4.761, 0.127, 7.042], [3.433, 2.699, 16.415], [6.701, 7.787, 11.586], [5.347, 4.935, 7.701], [3.169, 0.287, 11.838], [4.253, 4.158, 8.61], [4.996, 6.335, 13.255], [7.31, 9.97, 7.257], [1.659, 6.213, 9.567], [7.929, 8.519, 12.461], [4.71, 5.647, 6.385], [7.394, 3.339, 10.302], [0.608, 2.029, 8.031], [0.932, 1.259, 5.521], [1.151, 0.864, 10.309], [3.703, 7.352, 8.063], [3.486, 5.121, 11.017], [5.804, 9.42, 7.326], [5.833, 3.786, 10.503], [9.85, 4.003, 11.678], [8.168, 1.87, 6.876], [10.464, 1.623, 9.486], [9.794, 10.191, 6.752], [5.697, 0.709, 12.445], [4.583, 8.865, 13.014], [1.62, 7.274, 11.797], [0.265, 6.257, 5.632], [1.03, 7.616, 7.705], [5.348, 8.243, 6.257], [2.071, 10.156, 7.174], [5.714, 8.797, 8.829], [7.937, 3.423, 7.249], [10.218, 2.887, 10.514], [8.584, 0.428, 7.5], [2.743, 1.127, 10.526], [4.218, 3.914, 10.222], [10.492, 7.11, 11.5], [6.418, 3.913, 7.072], [10.377, 4.962, 6.539], [2.784, 7.264, 5.647], [4.041, 7.471, 10.493], [9.419, 7.884, 12.435], [7.366, 1.742, 10.658], [10.496, 3.814, 13.157], [0.256, 6.779, 8.87], [4.35, 10.442, 12.864], [10.093, 8.452, 15.839], [2.973, 2.084, 6.951], [10.006, 7.638, 9.984], [0.846, 8.879, 5.305], [8.212, 4.082, 11.504], [8.918, 4.305, 6.294], [7.268, 1.004, 12.109], [3.503, 0.258, 24.631], [10.123, 7.255, 23.167], [5.989, 2.006, 22.867], [8.455, 5.56, 20.594], [5.987, 5.505, 22.874], [4.742, 4.012, 20.728], [7.309, 7.269, 20.638], [4.259, 6.026, 18.754], [6.691, 2.098, 19.196], [0.34, 6.501, 14.331], [0.738, 9.004, 22.875], [2.12, 4.768, 18.667], [0.736, 5.506, 22.881], [7.034, 3.321, 14.464], [6.318, 7.096, 17.189], [2.21, 2.006, 24.259], [5.885, 7.416, 19.054], [8.752, 3.754, 24.636], [8.713, 2.011, 22.672], [10.188, 5.597, 19.384], [1.987, 10.424, 20.397], [3.466, 2.013, 22.675], [9.777, 0.288, 21.014], [10.123, 3.756, 23.164], [2.95, 1.846, 20.594], [1.254, 2.069, 19.357], [8.248, 1.901, 20.579], [8.374, 9.022, 20.546], [5.988, 9.005, 22.872], [7.055, 8.251, 13.851], [4.818, 0.226, 17.214], [3.464, 9.004, 22.679], [3.501, 3.755, 24.634], [8.71, 5.505, 22.679], [2.209, 5.504, 24.264], [3.268, 8.839, 20.628], [10.251, 3.426, 17.908], [0.334, 0.202, 19.243], [2.209, 9.004, 24.262], [7.108, 5.359, 16.806], [8.752, 0.258, 24.626], [8.75, 7.255, 24.637], [7.458, 9.004, 24.26], [2.062, 3.813, 20.877], [10.126, 0.256, 23.159], [6.311, 3.754, 24.685], [3.46, 5.505, 22.677], [7.46, 2.006, 24.256], [3.5, 7.255, 24.632], [4.876, 0.256, 23.161], [6.313, 0.257, 24.685], [1.06, 3.754, 24.691], [3.321, 5.498, 20.484], [7.458, 5.504, 24.262], [7.943, 3.322, 16.389], [5.624, 0.32, 19.352], [1.063, 0.256, 24.685], [1.06, 7.258, 24.695], [6.31, 7.256, 24.688], [4.549, 7.184, 21.052], [9.156, 1.334, 18.741], [4.478, 0.211, 21.072], [4.872, 3.755, 23.16], [8.712, 9.002, 22.677], [7.431, 3.771, 20.871], [9.982, 8.856, 19.15], [0.738, 2.007, 22.872], [4.873, 7.253, 23.161], [7.179, 0.246, 20.91], [3.731, 4.661, 17.264], [9.817, 7.299, 21.066], [9.945, 3.6, 20.865], [6.113, 3.796, 19.495], [9.047, 2.277, 17.204], [9.467, 1.009, 16.023], [4.468, 8.966, 19.097], [7.18, 5.234, 14.857], [0.154, 6.506, 16.189], [7.117, 5.349, 19.032], [1.143, 4.932, 15.98], [10.275, 5.524, 11.34], [9.093, 5.975, 16.803], [0.178, 10.16, 15.856], [0.652, 3.889, 19.399], [2.737, 4.845, 13.631], [1.127, 10.435, 14.472], [1.988, 7.28, 20.267], [0.376, 7.292, 19.481], [7.848, 2.003, 13.229], [4.112, 1.806, 19.129], [6.098, 1.773, 15.483], [4.209, 5.553, 15.638], [4.47, 1.322, 15.903], [1.004, 7.154, 17.656], [1.182, 10.374, 17.34], [5.549, 4.043, 17.665], [1.085, 4.874, 14.088], [6.998, 9.208, 19.0]]}, "structure_after_r2SCAN": {"cell_angstrom": [10.5, 10.5, 30.0], "elements": "Si Si O O Si O O Si O Si Si Si O O O O Si Si O O O O Si O O O O O Si O Si O O O O O Si O Si O Si O O O O O O O O O Si O Si Si Si Si O Si O O O O O Si Si O O O O O O Si O Hf O Hf O O O O O O O O O Hf O Hf Hf O O O O O O Hf Hf O Hf Hf O O O O O O Hf Hf O Hf Hf Hf O O Hf O Hf O O Hf O Hf O O Hf Hf O Hf O O O O O O Hf O O O O Hf O Hf O O Al Al O O O W O O O O W W O O O Al O O O O W O O O Al O", "tags": "01100001000110100010110101011010010101101011100000010111000111101101010122212111112121121221121211112112222111212221222222221211222111221122111111111111111111111111111111", "positions_angstrom": [[4.136, 7.156, 6.504], [5.729, 7.518, 12.836], [3.885, 0.119, 14.304], [8.192, 3.64, 8.822], [0.783, 10.255, 6.156], [3.46, 0.611, 9.188], [5.888, 6.121, 8.723], [2.698, 6.488, 10.735], [10.328, 5.417, 8.101], [1.398, 2.364, 6.65], [1.23, 7.497, 6.075], [4.357, 4.809, 13.879], [8.007, 9.835, 11.744], [1.045, 3.868, 6.226], [3.317, 2.609, 10.686], [9.166, 0.664, 9.021], [3.33, 0.616, 7.581], [4.938, 7.411, 9.12], [5.254, 3.5, 13.52], [4.761, 0.127, 7.042], [3.328, 2.261, 16.27], [6.716, 7.477, 11.48], [5.347, 4.935, 7.701], [3.157, 0.195, 11.796], [4.253, 4.158, 8.61], [5.013, 6.152, 13.219], [7.31, 9.97, 7.257], [1.654, 6.194, 9.561], [7.9, 8.321, 12.309], [4.71, 5.647, 6.385], [7.373, 3.26, 10.272], [0.608, 2.029, 8.031], [0.932, 1.259, 5.521], [1.153, 0.837, 10.306], [3.703, 7.352, 8.063], [3.487, 5.083, 11.002], [5.804, 9.42, 7.326], [5.838, 3.759, 10.484], [9.836, 3.866, 11.676], [8.168, 1.87, 6.876], [10.478, 1.584, 9.464], [9.794, 10.191, 6.752], [5.705, 0.491, 12.352], [4.558, 8.642, 12.812], [1.616, 7.158, 11.828], [0.265, 6.257, 5.632], [1.03, 7.616, 7.705], [5.348, 8.243, 6.257], [2.071, 10.156, 7.174], [5.714, 8.797, 8.829], [7.937, 3.423, 7.249], [10.198, 2.839, 10.463], [8.584, 0.428, 7.5], [2.742, 1.098, 10.525], [4.223, 3.876, 10.213], [10.493, 6.978, 11.534], [6.418, 3.913, 7.072], [10.377, 4.962, 6.539], [2.784, 7.264, 5.647], [4.025, 7.439, 10.48], [9.402, 7.733, 12.466], [7.266, 1.645, 10.528], [10.517, 3.563, 13.113], [0.256, 6.779, 8.87], [4.351, 10.224, 12.745], [9.965, 8.029, 15.768], [2.973, 2.084, 6.951], [9.995, 7.552, 10.034], [0.846, 8.879, 5.305], [8.185, 3.897, 11.557], [8.918, 4.305, 6.294], [7.256, 0.764, 11.901], [3.364, -0.249, 24.468], [9.984, 6.749, 23.004], [5.85, 1.499, 22.704], [8.354, 5.036, 20.42], [5.848, 4.998, 22.711], [4.627, 3.528, 20.542], [7.197, 6.748, 20.452], [4.152, 5.573, 18.58], [6.569, 1.611, 19.044], [0.334, 6.162, 14.257], [0.599, 8.497, 22.712], [2.052, 4.255, 18.518], [0.597, 5.0, 22.717], [7.079, 3.011, 14.184], [6.295, 6.648, 17.061], [2.071, 1.5, 24.096], [5.776, 6.954, 18.888], [8.613, 3.248, 24.472], [8.574, 1.504, 22.508], [10.115, 5.103, 19.236], [1.851, 9.905, 20.226], [3.327, 1.506, 22.512], [9.643, -0.195, 20.85], [9.984, 3.249, 23.001], [2.824, 1.32, 20.428], [1.123, 1.57, 19.236], [8.123, 1.419, 20.413], [8.246, 8.521, 20.389], [5.849, 8.498, 22.709], [7.006, 8.169, 13.702], [4.98, -0.188, 17.042], [3.325, 8.497, 22.515], [3.362, 3.248, 24.47], [8.571, 4.998, 22.516], [2.07, 4.998, 24.101], [3.157, 8.349, 20.459], [10.226, 2.946, 17.698], [0.198, -0.282, 19.086], [2.07, 8.497, 24.099], [7.011, 4.894, 16.63], [8.613, -0.249, 24.462], [8.611, 6.749, 24.474], [7.319, 8.497, 24.097], [1.931, 3.332, 20.727], [9.987, -0.251, 22.995], [6.172, 3.248, 24.522], [3.322, 4.998, 22.514], [7.321, 1.5, 24.092], [3.362, 6.748, 24.469], [4.737, -0.251, 22.998], [6.174, -0.249, 24.522], [0.922, 3.247, 24.528], [3.224, 5.006, 20.315], [7.319, 4.997, 24.099], [7.885, 2.901, 16.208], [5.526, -0.167, 19.19], [0.924, -0.25, 24.522], [0.921, 6.751, 24.532], [6.171, 6.749, 24.524], [4.433, 6.698, 20.89], [9.046, 0.88, 18.555], [4.345, -0.292, 20.912], [4.733, 3.248, 22.997], [8.573, 8.495, 22.514], [7.29, 3.276, 20.744], [9.858, 8.366, 19.02], [0.599, 1.501, 22.709], [4.734, 6.747, 22.998], [7.058, -0.244, 20.755], [3.64, 4.221, 17.076], [9.693, 6.791, 20.91], [9.806, 3.107, 20.68], [6.015, 3.31, 19.326], [8.974, 1.836, 17.017], [9.403, 0.582, 15.824], [4.35, 8.491, 18.915], [7.26, 4.884, 14.686], [0.099, 6.121, 16.098], [7.093, 4.795, 18.832], [1.236, 4.614, 15.886], [10.252, 5.396, 11.382], [9.05, 5.51, 16.662], [0.102, 9.72, 15.706], [0.567, 3.402, 19.232], [2.801, 4.587, 13.553], [1.128, 9.923, 14.363], [1.878, 6.783, 20.139], [0.269, 6.814, 19.362], [7.961, 1.634, 13.054], [3.961, 1.273, 18.952], [5.993, 1.58, 15.246], [4.42, 5.054, 15.519], [4.476, 0.955, 15.804], [0.93, 6.758, 17.573], [1.081, 9.927, 17.203], [5.418, 3.545, 17.552], [1.156, 4.58, 14.012], [6.893, 8.725, 18.855]]}, "run_times": ["melt and quench of 2 cells with the learned potential PET-MAD, 64 runs (170 atoms): 2,884 to 5,459 s each on 4 vCPUs (AMD EPYC).", "r²SCAN relaxation, 127 runs (170 atoms): 126 to 1,342 s each on 16 vCPUs (AMD EPYC, Intel Xeon).", "HSE06 single point, 4 runs (170 atoms): 478 to 1,537 s each on 16 vCPUs (AMD EPYC, Intel Xeon)."]}